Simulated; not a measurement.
{"material": "Lu8Te", "space_group": "P-62m (189)", "method": "Plane-wave PAW DFT in our DFT code, on a perfect, fully ordered crystal, which may really be disordered, or stable only at another pressure or temperature. The main method, r²SCAN, relaxed it at 0 K within its space group, and searched its primitive cell for a lower electronic or magnetic state. Its Fermi surface is in r²SCAN, PBEsol, LAK (the meta-GGA of Lebeda, Aschebrock and Kümmel), HSE06 and r²SCAN with spin–orbit coupling, all from that structure and any moments, with no further search. Spin–orbit coupling is left out unless it's named. The interpolated bands were cut into sheets at a row of energies, for a thermal mean at 295 K, and Chambers's formula was summed over the electrons' semiclassical orbits on them, without magnetic breakdown. Except in any section on phonons, the scattering isn't calculated. Every state is assumed to have either the same mean free path λ or the same relaxation time, whose size then cancels from the weak-field Hall coefficient. In r²SCAN with spin–orbit coupling the sheets are the program's coarser ones, since the run with the usual ones failed. The Hall tensors for assumed scattering in r²SCAN with spin–orbit coupling, at 295 K, and any bands' parts of them, come instead from further runs, in which our own code summed the weak-field limit of Chambers's formula over the sheets' triangles, with no orbits. Those sheets were cut at the usual accuracy.", "definitions": "The Hall tensor R is that of E = (R B) × J, and is negative for electrons. Its mean is a third of its trace. The Hall density is 1/|eR|, from that mean, and counts the carriers only for a single round pocket. ρλ is the resistivity times an equal path, and its mean is that of the mean conductivity. The Hall mobility is the size of the mean R over the mean resistivity, so in an anisotropic metal it mixes directions. It's left out where the anisotropy is extreme, or puts it above the mobility for every choice of axes. The ballistic conductance is per area of the named plane. x lies along a, y in the plane of a and b, and z at right angles to both.", "tests": "Our tests, as shares of a Hall tensor's largest component (or of 0.5e-10 m³/C, if that is more), for assumed scattering: in the main method, finer meshes and sheets moved about 4,000 metals' tensors at 0 K by a median 0.3%, about one in 100 by over 10%, and the worst by 56%. Our own sum over the triangles stands in for the orbits where the usual sheets failed, where ρλ differs over tenfold between directions, or where the tensors at 0 and 295 K lie very far apart. In PBEsol, VASP with BoltzTraP2 repeated 131 cells of up to 8 atoms within a median 2.5% for equal paths and 5% for equal times, though a tenth were over about 20% off, and the worst 73%. The finer settings moved the mean transverse magnetoresistance at 100 T nm by a median 0.3% of itself and up to 20%, where it's over 0.001%. HSE06's k-mesh is twice as coarse as the others', and neither it nor the phonons' meshes were tested.", "lab_check": "Our Hall coefficients missed their lab check, which was fixed beforehand for equal paths. In 15 nonmagnetic compounds at room temperature, two of them silicides and none an aluminide, the main method's differed from the measured ones by a median 59%, with one sign wrong, and 5 of 14 elements' signs were wrong too. For equal times the compounds' differed by 57%, with no sign wrong. With the phonons' own scattering they differed by 39%, with no sign wrong, in the 14 that gave a value. Most of the measurements are of films or were read off figures, and three doubtful ones were left out. Other studies of three of our worst misses, which we looked for only afterwards, differ from those used by up to tenfold and lie nearer to ours, so these figures may overstate our errors up to twofold.", "series": ["The Lu–Te system: Hall coefficients"], "doubts": ["Some of these results are doubtful; see the notes after them."], "with_the_phonons'_scattering": "Its phonons weren't calculated, so its stability is unchecked too.", "Hall_coefficient_at_295_K_for_assumed_scattering_1e-10_m3_C": {"r²SCAN": {"equal_mean_free_paths": {"field along a": -4.04, "field along c": 1.51, "mean": -2.19}, "equal_relaxation_times": {"field along a": -4.08, "field along c": -40.0, "mean": -16.0}}, "PBEsol": {"equal_mean_free_paths": {"field along a": -3.8, "field along c": -0.526, "mean": -2.71}, "equal_relaxation_times": {"field along a": -4.43, "field along c": -35.7, "mean": -14.9}}, "LAK": {"equal_mean_free_paths": {"field along a": -4.29, "field along c": 3.36, "mean": -1.74}, "equal_relaxation_times": {"field along a": -3.77, "field along c": -43.1, "mean": -16.9}}, "HSE06": {"equal_mean_free_paths": {"field along a": -4.31, "field along c": 2.95, "mean": -1.89}, "equal_relaxation_times": {"field along a": -3.67, "field along c": -41.7, "mean": -16.3}}, "r²SCAN with spin–orbit coupling": {"equal_mean_free_paths": {"field along a": -3.97, "field along c": -1.27, "mean": -3.07}, "equal_relaxation_times": {"field along a": -4.06, "field along c": -49.7, "mean": -19.3}}}, "its_mean_for_equal_paths": {"sign": "All 5 methods with a value have it negative, though they share that assumption.", "range_across_methods_1e-10_m3_C": 1.33, "as_percent_of_their_mean_size": 57.0}, "from_that_mean": {"r²SCAN": {"sign": "as of electrons", "Hall_density_1e22_per_cm3": 2.85, "Hall_density_per_atom": 0.81, "Hall_mobility_for_each_nm_of_path_cm2_V_s": 0.987}, "PBEsol": {"sign": "as of electrons", "Hall_density_1e22_per_cm3": 2.3, "Hall_density_per_atom": 0.655, "Hall_mobility_for_each_nm_of_path_cm2_V_s": 1.24}, "LAK": {"sign": "as of electrons", "Hall_density_1e22_per_cm3": 3.59, "Hall_density_per_atom": 1.02, "Hall_mobility_for_each_nm_of_path_cm2_V_s": 0.778}, "HSE06": {"sign": "as of electrons", "Hall_density_1e22_per_cm3": 3.3, "Hall_density_per_atom": 0.938, "Hall_mobility_for_each_nm_of_path_cm2_V_s": 0.844}, "r²SCAN with spin–orbit coupling": {"sign": "as of electrons", "Hall_density_1e22_per_cm3": 2.03, "Hall_density_per_atom": 0.578, "Hall_mobility_for_each_nm_of_path_cm2_V_s": 1.36}}, "by_band_in_r²SCAN_for_equal_paths": {"about": "The bands near the Fermi level, upwards in energy, but for those with next to no part. Two that a screw axis sticks together on a face of the zone count as one.", "bands": [{"percent_of_the_conductivity": 22.0, "part_of_the_mean_Hall_coefficient_1e-10_m3_C": -3.41}, {"percent_of_the_conductivity": 17.9, "part_of_the_mean_Hall_coefficient_1e-10_m3_C": -0.046}, {"percent_of_the_conductivity": 17.6, "part_of_the_mean_Hall_coefficient_1e-10_m3_C": -0.236}, {"percent_of_the_conductivity": 19.8, "part_of_the_mean_Hall_coefficient_1e-10_m3_C": 1.67}, {"percent_of_the_conductivity": 22.1, "part_of_the_mean_Hall_coefficient_1e-10_m3_C": 0.224}, {"percent_of_the_conductivity": 0.6, "part_of_the_mean_Hall_coefficient_1e-10_m3_C": -0.394}]}, "magnetoresistance": {"about": "The rise of the resistivity in a field, in % and to no finer than 0.001, for equal paths. It depends only on the field times the path. A mean is over fields and currents along x, y and z. These values have no lab check.", "transverse_mean": {"r²SCAN": {"100 T nm": 1.9, "1000 T nm": 58.0}, "PBEsol": {"100 T nm": 1.5, "1000 T nm": 48.0}, "LAK": {"100 T nm": 2.1, "1000 T nm": 68.0}, "HSE06": {"100 T nm": 1.8, "1000 T nm": 61.0}, "r²SCAN with spin–orbit coupling": {"100 T nm": 1.8, "1000 T nm": 61.0}}, "longitudinal_mean": {"r²SCAN": {"100 T nm": 0.78, "1000 T nm": 20.0}, "PBEsol": {"100 T nm": 0.62, "1000 T nm": 17.0}, "LAK": {"100 T nm": 0.94, "1000 T nm": 24.0}, "HSE06": {"100 T nm": 0.8, "1000 T nm": 21.0}, "r²SCAN with spin–orbit coupling": {"100 T nm": 0.75, "1000 T nm": 20.0}}, "in_r²SCAN_at_100_T_nm": {"field along x": {"current along x": 1.2, "current along y": 3.0, "current along z": 0.051}, "field along y": {"current along x": 3.0, "current along y": 1.1, "current along z": 0.051}, "field along z": {"current along x": 2.5, "current along y": 2.5, "current along z": 0.022}}}, "Fermi_surface": {"r²SCAN": {"rho_lambda_1e-16_ohm_m2": {"along a": 46.9, "along c": 10.8, "mean": 22.2}, "mean_speed_1e5_m_s": 3.3, "ballistic_conductance_1e15_S_m2": {"(0001)": 0.527, "(10-10)": 0.208, "(11-20)": 0.208, "(10-11)": 0.488}}, "PBEsol": {"rho_lambda_1e-16_ohm_m2": {"along a": 42.5, "along c": 11.1, "mean": 21.9}, "mean_speed_1e5_m_s": 2.99, "ballistic_conductance_1e15_S_m2": {"(0001)": 0.517, "(10-10)": 0.221, "(11-20)": 0.222, "(10-11)": 0.485}}, "LAK": {"rho_lambda_1e-16_ohm_m2": {"along a": 49.8, "along c": 10.6, "mean": 22.4}, "mean_speed_1e5_m_s": 3.51, "ballistic_conductance_1e15_S_m2": {"(0001)": 0.533, "(10-10)": 0.201, "(11-20)": 0.202, "(10-11)": 0.491}}, "HSE06": {"rho_lambda_1e-16_ohm_m2": {"along a": 48.8, "along c": 10.8, "mean": 22.4}, "mean_speed_1e5_m_s": 4.04, "ballistic_conductance_1e15_S_m2": {"(0001)": 0.527, "(10-10)": 0.2, "(11-20)": 0.202, "(10-11)": 0.487}}, "r²SCAN with spin–orbit coupling": {"rho_lambda_1e-16_ohm_m2": {"along a": 52.1, "along c": 10.6, "mean": 22.6}, "mean_speed_1e5_m_s": 3.23, "ballistic_conductance_1e15_S_m2": {"(0001)": 0.531, "(10-10)": 0.193, "(11-20)": 0.193, "(10-11)": 0.49}}}, "at_0_K": {"Hall_coefficient_1e-10_m3_C": {"r²SCAN": {"equal_mean_free_paths": {"field along a": -4.26, "field along c": 4.5, "mean": -1.34}, "equal_relaxation_times": {"field along a": -4.09, "field along c": -37.5, "mean": -15.2}}}, "largest_change_of_a_component_with_finer_meshes_and_sheets_in_r²SCAN": {"equal_mean_free_paths": {"1e-10_m3_C": 0.021, "percent_of_the_largest_component": 0.5}, "equal_relaxation_times": {"1e-10_m3_C": 0.27, "percent_of_the_largest_component": 0.7}}}, "copper_calculated_likewise": {"Hall_coefficient_at_295_K_1e-10_m3_C": {"with_the_phonons'_scattering": {"r²SCAN": -0.399, "PBEsol": -0.389, "RPBE": -0.477}, "equal_mean_free_paths": {"r²SCAN": -0.357, "PBEsol": -0.358, "LAK": -0.35, "HSE06": -0.375}, "equal_relaxation_times": {"r²SCAN": -0.452, "PBEsol": -0.453, "LAK": -0.444, "HSE06": -0.472}}, "transverse_magnetoresistance_at_100_T_nm_percent": {"r²SCAN": 0.027, "PBEsol": 0.027, "LAK": 0.027, "HSE06": 0.028}}, "structure_in_r²SCAN": {"conventional_cell": {"lengths_A": [8.9507, 8.9507, 3.6871], "angles_deg": [90.0, 90.0, 120.0]}, "primitive_vectors_A": [[8.9507, 0.0, 0.0], [-4.4753, 7.7515, 0.0], [0.0, 0.0, 3.6871]], "fractional_sites": [["Lu", 0.3333, 0.6667, 0.0], ["Lu", 0.6667, 0.3333, 0.0], ["Lu", 0.2773, 0.0, 0.0], ["Lu", 0.0, 0.2773, 0.0], ["Lu", 0.7227, 0.7227, 0.0], ["Lu", 0.6124, 0.0, 0.5], ["Lu", 0.0, 0.6124, 0.5], ["Lu", 0.3876, 0.3876, 0.5], ["Te", 0.0, 0.0, 0.5]]}, "notes_on_the_results": {"doubts": ["In HSE06 the program warned of a possible lower state, with a gap or unpaired spins, though true metals can get that warning too. None was searched for.", "For a field along at least one axis, the Hall coefficient's sign depends on the scattering.", "In r²SCAN its ρλ differs 4.3-fold between directions, so a polycrystal's Hall coefficient can lie far from this mean.", "In r²SCAN with spin–orbit coupling the Hall tensor's terms change sharply with energy, which our row of energies may not resolve, so at 295 K it may be 10% off or more."]}, "run_times": ["r²SCAN relaxation of the crystal, with a search for lower electronic states, in our DFT code (9 atoms): 173 s on 32 vCPUs (AMD EPYC).", "r²SCAN Fermi sheets at 295 K, with their orbits in a magnetic field, in our DFT code (9 atoms): 212 s on 16 vCPUs (Intel Xeon).", "r²SCAN Fermi sheets at 0 K, with their orbits in a magnetic field, in our DFT code, 2 runs (9 atoms): 57 to 111 s each on 16 vCPUs (Intel Xeon).", "PBEsol Fermi sheets at 295 K, with their orbits in a magnetic field, in our DFT code (9 atoms): 120 s on 16 vCPUs (AMD EPYC).", "LAK Fermi sheets at 295 K, with their orbits in a magnetic field, in our DFT code (9 atoms): 130 s on 16 vCPUs (Intel Xeon).", "HSE06 Fermi sheets at 295 K, with their orbits in a magnetic field, in our DFT code (9 atoms): 562 s on 16 vCPUs (Intel Xeon).", "r²SCAN with spin–orbit coupling Fermi sheets at 295 K, with their orbits in a magnetic field, in our DFT code, in which at least one calculation stopped for want of memory: 278 s on 16 vCPUs (Intel Xeon).", "r²SCAN with spin–orbit coupling Fermi sheets at 295 K, with their orbits in a magnetic field, in our DFT code (9 atoms): 185 s on 16 vCPUs (Intel Xeon).", "r²SCAN with spin–orbit coupling Fermi sheets at 295 K, for the sum over their triangles, in our DFT code (9 atoms): 956 s on 16 vCPUs (AMD EPYC)."]}